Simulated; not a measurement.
{"formula": "TiW2AlC2", "space_group": "P6_3/mmc", "property": "Bader charges", "method": {"name": "r²SCAN, with Bader's analysis of the density", "program": "our DFT code", "known_error": "In our tests on over 100 crystals, our DFT code's and VASP's mean charges of an element differed by 0.01 e in the median, and by about 0.3 e at most, in perchlorates, where our DFT code's match a calculation with all the electrons."}, "notes": ["A Bader charge is not an oxidation state: in a salt it's usually smaller, and in an alloy it also counts how the atoms share the space.", "Our own script averages the atoms' charges, and gives any maximum of the density on a bond between two like atoms of a non-metal or metalloid to those atoms.", "Electrons between the atoms, as in an electride, count as an atom's unless the density has a maximum there.", "The values leave out spin–orbit coupling."], "structure": {"cell": {"a": 2.978, "c": 18.852}, "sites": [["Ti", "2a", 0, 0, 0], ["W", "4f", "1/3", "2/3", 0.1337], ["Al", "2b", 0, 0, 0.25], ["C", "4f", "1/3", "2/3", 0.5681]], "relaxed_in": "r²SCAN", "starting_structure": "a calculated one from the Open Quantum Materials Database"}, "values": {"mean_charges_e": {"Ti": 1.75, "W": 0.38, "Al": 0.86, "C": -1.69}, "mean_basin_volumes_Å3": {"Ti": 7.6, "W": 16.6, "Al": 11.1, "C": 10.3}}, "ground_state": {"method": "r²SCAN", "program": "our DFT code", "energy_above_hull_meV_per_atom": 22, "magnetic_order": "none"}, "run_times": {"this_property": ["Our DFT code, r²SCAN single point with Bader charges (12 atoms, 867 k-points): 32 s on 4 vCPUs (AMD EPYC)."]}}